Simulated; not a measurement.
{"series": "A molecule breaks one of a surface atom's bonds (the etchant: F₂; the proton's relay: none; the surface: Si(100)-(2×1), with one F on each dimer atom; the site: 1; the bond: to *Si (a back bond); the atom's end groups: F; the atom's bonds to the solid: 3)", "what_changes": "the dopant", "about": "These values are gathered from the members' own records, and the series may have further members that aren't given here. A pair of members is compared in the methods that have both. The methods disagree on it if two put it in opposite orders, each by more than any stated margin, and it's otherwise too close to tell if one is within that margin. Signs are counted likewise. A percentage is null where the mean size is within the margin. Agreement between methods doesn't show that they're right.", "quantities": [{"quantity": "the reaction energy, in eV", "methods_and_checks": ["Plane-wave PAW DFT on slabs in VASP 6.6.1, with no zero-point terms. A learned potential proposed the structures, r²SCAN+rVV10 converged them, and any other method is a single point on those. Where 17 saddles from the same search were set against experiments, mostly for small molecules on silicon and metals, r²SCAN+rVV10's energy from the gas was off by 0.38 eV on average (70% of their mean size), and too low in 16. Against seven measured activation energies of eliminations from silanes, halodisilanes and germanes in the gas, r²SCAN+rVV10 with zero-point terms was off by 0.18 eV on average (8%), and missed our mark on the changes between like reactions (0.28 eV off, or about 100% of their mean size). On those molecules ωB97M-V (7%) and CCSD(T) (5%) met our marks. The highest step of one atom's removal didn't predict the measured activation energies of eight whole etches of Si and SiO₂, and missed our mark. Three of those, all by halogens or their atoms, had a stage for which no path to a stable product was found, and the other five were off by 0.8 eV on average (about 80%). These checks, and any counts of repeated searches, are from calculations in our DFT code, another code. The quickest 26 of 28 steps that were searched afresh in both codes had the same sort of outcome, though in one a search found only a part of the path. Their r²SCAN+rVV10 barriers and other energies differed by a mean 0.018 eV (under 2%), and by at most 0.05 eV but for two reaction energies (0.13 and 0.28 eV), whose searches probably found different products. The other 2 weren't compared. RPBE has no dispersion term, so can put a state that dispersion binds, as it does a large adsorbed molecule, far too high. The methods' agreement is therefore also counted without it. One dopant atom in so small a slab is very heavy doping (about 2% of its Si atoms), with no depletion layer. Where its carrier leaves the band for the reacting site, the k-mesh is coarse: in our DFT code a finer one lowered two such barriers on B-doped Si by 0.09 eV (6%). "], "members": [{"member": "As", "note": "Its own record lists a doubt. A search for the etchant's first reaction there has a record of its own.", "r²SCAN+rVV10": -7.13, "HSE06-D3(BJ)": -6.8, "rev-vdW-DF2": -6.69, "RPBE": -6.04}, {"member": "P", "note": "Its own record lists a doubt. A search for the etchant's first reaction there has a record of its own.", "r²SCAN+rVV10": -7.19, "HSE06-D3(BJ)": -6.84, "rev-vdW-DF2": -6.75, "RPBE": -6.1}], "agreement": {"margin": 0.03, "all methods but RPBE": {"on_each_member's_sign": {"agree": 2, "disagree": 0}, "on_each_pair's_order": {"agree": 1, "disagree": 0}}, "all methods": {"on_each_member's_sign": {"agree": 2, "disagree": 0}, "on_each_pair's_order": {"agree": 1, "disagree": 0}}, "HSE06-D3(BJ) against r²SCAN+rVV10": {"on_each_member's_sign": {"agree": 2, "disagree": 0}, "on_each_pair's_order": {"agree": 1, "disagree": 0}, "mean_difference": 0.34, "mean_absolute_difference_as_percent_of_the_mean_size": 4.7, "mean_absolute_difference_in_changes_between_members_as_percent_of_their_mean_size": 33.3}, "rev-vdW-DF2 against r²SCAN+rVV10": {"on_each_member's_sign": {"agree": 2, "disagree": 0}, "on_each_pair's_order": {"agree": 1, "disagree": 0}, "mean_difference": 0.44, "mean_absolute_difference_as_percent_of_the_mean_size": 6.1, "mean_absolute_difference_in_changes_between_members_as_percent_of_their_mean_size": 0.0}, "RPBE against r²SCAN+rVV10": {"on_each_member's_sign": {"agree": 2, "disagree": 0}, "on_each_pair's_order": {"agree": 1, "disagree": 0}, "mean_difference": 1.09, "mean_absolute_difference_as_percent_of_the_mean_size": 15.2, "mean_absolute_difference_in_changes_between_members_as_percent_of_their_mean_size": 0.0}}}]}